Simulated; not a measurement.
{"formula": "Cs5LiAs2", "space_group": "P6_3/mmc", "property": "spin–orbit splittings at the band edges", "method": {"name": "r²SCAN with spin–orbit coupling", "program": "dft", "known_error": "In our tests on 11 semiconductors with no atom heavier than tellurium, r²SCAN's split-off energies were typically 5% under the measured ones (in Carrier and Wei, arXiv:cond-mat/0403409), while its gaps are usually too narrow, and its spin splittings have had only one test against measurement (Sakano et al., arXiv:1205.3005)."}, "notes": ["The bands, and so the gap, were made self-consistent with spin–orbit coupling, with no atom moved.", "The crystal has an inversion, which with time reversal keeps every level twofold, so no band's spins are split."], "caution": "The crystal's structure or ground state is in some doubt; see the notes after the results.", "values": {"r²SCAN_gap_without_the_coupling_eV": 0.44, "r²SCAN_gap_with_the_coupling_eV": 0.42, "valence_top_at": "K", "conduction_bottom_at": "Γ", "valence_spin_splitting_meV": 0, "valence_spin_splitting_coefficient_α_eV_Å": 0, "conduction_spin_splitting_meV": 0, "conduction_spin_splitting_coefficient_α_eV_Å": 0}, "structure": {"cell": {"a": 6.248, "c": 20.104}, "sites": [["Cs", "2c", "1/3", "2/3", 0.25], ["Cs", "4e", 0, 0, 0.1382], ["Cs", "4f", "1/3", "2/3", 0.052], ["Li", "2d", "1/3", "2/3", 0.75], ["As", "4f", "1/3", "2/3", 0.6289]], "relaxed_in": "r²SCAN+rVV10", "starting_structure": "a calculated one, made by putting other elements into a structure from the Materials Project or the Crystallography Open Database and relaxing it with the learned potential PET-OMat"}, "ground_state": {"method": "r²SCAN+rVV10", "program": "dft", "energy_above_hull_meV_per_atom": 10, "magnetic_order": "none"}, "notes_on_the_results": {"notes": ["Without the coupling, neither edge is a threefold level that lies clear of the other bands, so no split-off energy is given.", "The remaining notes are on the crystal's structure and ground state.", "In r²SCAN+rVV10, a gap as narrow as this crystal's is often half the real one, or less."]}, "run_times": {"this_property": ["r²SCAN single point, 2 runs (16 atoms): 15 s (32 k-points) and 21 s (72 k-points) on 4 vCPUs (Intel Xeon).", "r²SCAN single point with band energies (16 atoms, 50 k-points, bands at 45 k-points): 9 s on 16 vCPUs (AMD EPYC).", "r²SCAN single point with band energies (16 atoms, 50 k-points, bands at 12 k-points): 32 s on 4 vCPUs (Intel Xeon).", "r²SCAN+SOC single point with band energies (16 atoms, 50 k-points, with a search for the band edges over many further k-points): 19 s on 16 vCPUs (Intel Xeon).", "Together these used 12 vCPU-minutes."]}}